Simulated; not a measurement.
{"formula": "Y4SiAsSe2", "space_group": "P2/m", "property": "relaxed structure and formation energy", "method": {"name": "r²SCAN", "program": "dft", "known_error": "On compounds other than oxides and halides in our tests, it missed measured formation enthalpies by 0.06 eV per atom and volumes by 1.6% on average. Its competing phases and elements may have used any of our builds. Put on one zero, their energies agreed within 0.13 meV per atom in nine of ten, but about one magnetic run in fifty ended in another state."}, "notes": ["A learned potential took the relaxation's first steps, and DFT finished it. No distortion of lower symmetry was looked for, except any that an order of spins or orbitals brings, so the crystal may be unstable against one.", "The hull is built from a list of measured and predicted phases of these elements, in the same method. Most of those were relaxed by a learned potential and then loosely by DFT, which in a few left the potential's cell as it was.", "In our tests the cohesive energies of 22 transition metals missed by 0.4 eV per atom on average, and a compound carries its elements' errors in proportion.", "The states at the Fermi level are averaged over about 0.1 eV.", "A label such as Y1 counts that element's sites, in the structure's order.", "The formation energy is relative to hcp Y (ferromagnetic in r²SCAN, unlike the real metal; the moments lower that metal by about 40 meV per Y atom), diamond Si, black As (not its usual form) and trigonal Se.", "Our list of phases has no other structure of this formula, so none was compared."], "structure": {"cell": {"a": 7.123, "b": 4.103, "c": 7.148, "beta": 109.34}, "sites": [["Y", "2m", 0.2504, 0, 0.7648], ["Y", "2n", 0.2418, 0.5, 0.2354], ["Si", "1a", 0, 0, 0], ["As", "1e", 0.5, 0.5, 0], ["Se", "1f", 0, 0.5, 0.5], ["Se", "1g", 0.5, 0, 0.5]], "relaxed_in": "r²SCAN", "before_relaxation": {"source": "a calculated one from the Alexandria database", "space_group": "P2/m", "cell": {"a": 7.13, "b": 4.113, "c": 7.153, "beta": 109.33}, "sites": [["Y", "2m", 0.2503, 0, 0.7641], ["Y", "2n", 0.2416, 0.5, 0.2358], ["Si", "1a", 0, 0, 0], ["As", "1e", 0.5, 0.5, 0], ["Se", "1f", 0, 0.5, 0.5], ["Se", "1g", 0.5, 0, 0.5]]}}, "values": {"formation_energy_eV_per_atom": -1.775, "energy_above_hull_meV_per_atom": 2, "cohesive_energy_eV_per_atom": 5.41, "band_gap_eV": 0.0, "states_at_fermi_level_per_eV_per_atom": 0.22, "unenhanced_sommerfeld_coefficient_mJ_per_K2_per_mol_of_atoms": 0.52, "density_g_per_cm3": 5.19, "volume_Å3_per_atom": 24.64, "magnetic_order": "none", "dimensions_of_bonding": 3, "is_polar": false, "nearest_neighbours_Å": {"Y–Si": 2.83, "Y–As": 2.87, "Y–Se": 2.95}, "neighbours": {"Y1": "1 Si at 2.83 Å, 2 As at 2.87 Å and 3 Se (2 at 2.96 and 1 at 3.00 Å)", "Y2": "2 Si at 2.84 Å, 1 As at 2.87 Å and 3 Se (1 at 2.95 and 2 at 2.98 Å)", "Si": "6 Y (2 at 2.83 and 4 at 2.84 Å) [octahedron]", "As": "6 Y at 2.87 Å", "Se1": "6 Y (2 at 2.95 and 4 at 2.96 Å)", "Se2": "6 Y (4 at 2.98 and 2 at 3.00 Å)"}, "shortest_distances_of_other_pairs_Å": {"Y–Y": 3.94}, "lowest_mixture_of_other_formulas": [{"formula": "Y3SiSe2", "space_group": "Immm", "share_of_atoms": 0.675, "formation_energy_eV_per_atom": -1.754, "structure_is_by_analogy": true}, {"formula": "Y6As5Se", "space_group": "C2/m", "share_of_atoms": 0.3, "formation_energy_eV_per_atom": -1.903, "structure_is_from": "Alexandria"}, {"formula": "YSi", "space_group": "Cmcm", "share_of_atoms": 0.025, "formation_energy_eV_per_atom": -0.9, "structure_is_from": "the Materials Project"}], "energy_above_that_mixture_meV_per_atom": 2}, "notes_on_the_results": {"notes": ["Through its 2 As and 3 Se, Y1 shares edges with 8 Y, and corners with 9 Y (Y–As/Se–Y 87 to 180°). Through its 1 As and 3 Se, Y2 shares edges with 5 Y, and corners with 10 Y (Y–As/Se–Y 87 to 180°). That count leaves out Si.", "No lower state came from starting with parallel spins."]}, "run_times": {"relaxation_and_ground_state": ["The learned potential PET-MAD, first guess at the structure, which DFT may not use (8 atoms): 10 s on 4 vCPUs (AMD EPYC).", "r²SCAN single point, 4 runs (8 atoms): from 10 s (168 k-points, light settings) to 18 s (168 k-points, spin-polarised, light settings) on 4 vCPUs (AMD EPYC), summing to 59 s.", "r²SCAN single point (8 atoms, 420 k-points): 10 s on 16 vCPUs (AMD EPYC).", "r²SCAN relaxation, 2 runs (8 atoms, 4 steps): 11 s (224 k-points) and 19 s (420 k-points) on 16 vCPUs (AMD EPYC).", "r²SCAN single point with band energies (8 atoms, 240 k-points, bands at 324 k-points): 11 s on 16 vCPUs (AMD EPYC).", "Together these used 18 vCPU-minutes."]}}